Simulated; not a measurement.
{"formula": "Cs2TlUCl6", "space_group": "Pmmn", "property": "orbital make-up of the electronic states", "method": {"name": "r²SCAN+U (U = 1 eV on uranium), with Löwdin's projections of the states", "program": "dft", "known_error": "We haven't tested it with a U on an f shell, and without a U another choice of orbitals often changes a share by 10 to 60% of itself, and typically moves a centre by 0.1 eV, or by 0.3 for an early metal's d and 0.7 for a metal's p."}, "notes": ["The DFT code projects the states on free atoms' orbitals, made orthogonal by Löwdin's method, and our own script averages over energy, so counts and shares are approximate.", "A shell's centre is the mean energy of the middle 80% of its filled states, over all its element's atoms, and its marks are the means around their 10% and 90% points. Its count includes its share of the bonds, so a formally empty shell has one too.", "Energies are from the valence-band top, and states are counted down to −12 eV, or −17 for Cs 5p, Tl 6s, Tl 6p, U 6d and Cl 3p. A shell may have gaps between its marks, so its centre is a mean and needn't be a level. Weight in a distant band can pull a mark far out, and the centre too.", "The U lowers the filled states of the shell that it acts on and raises the empty ones, so these figures depend on its size.", "In reality the 5f states of U are much changed by spin–orbit coupling and by correlation, which are left out, so their figures are only a rough guide.", "The shares of the highest filled and the lowest empty state are means over any states that are degenerate with them. Those within 0.3 eV can differ, since a flatter band nearby can outweigh that state.", "The rest of the states lies in shells that aren't named, such as most elements' outer s, or in no orbital, as between the atoms. Most metals' empty p shells aren't projected on, so their neighbours' counts and shares take in part of that weight.", "The empty d shell of Cs isn't projected on, so the other atoms' shares take in part of that weight.", "The d shell of U is wide enough to take in part of the neighbours' states, so its weight in the filled states can be too high.", "These states are calculated without spin–orbit coupling, which would split Cs 5p and Tl 6p.", "The remaining notes are on the crystal's structure and ground state.", "The ground state's moments on uranium are the spins alone, without the orbital moments that spin–orbit coupling brings. The real moments on uranium, and their order, may be quite different, or they may vanish.", "In our tests on UO₂, CeO₂ and CeF₃, the gap in r²SCAN+U was about 1 to 3 eV too narrow (against the measured gaps in Chen and Kaltsoyannis, J. Phys. Chem. C 126, 11426, 2022; Lukens et al., Chemical Science, 2023; and Itoh et al., Journal of Luminescence, 2009).", "With spin–orbit coupling a gap in r²SCAN+U is usually too narrow, so it needn't be nearer the real one than the gap without.", "r²SCAN+U can choose the wrong magnetic order, or give one to a crystal that really has none."], "caution": "The crystal's structure or ground state is in some doubt; see the notes after the results.", "structure": {"origin_choice": 2, "cell": {"a": 7.881, "b": 11.539, "c": 8.75}, "sites": [["Cs", "4e", 0.25, 0.0296, 0.196], ["Tl", "2a", 0.25, 0.25, 0.7092], ["U", "2b", 0.25, 0.75, 0.7865], ["Cl", "4e", 0.25, 0.5112, 0.7974], ["Cl", "4f", 0.0125, 0.25, 0.4191], ["Cl", "4f", 0.5086, 0.25, 0.9825]], "relaxed_in": "r²SCAN+U (U = 1 eV on uranium)", "starting_structure": "a calculated one from the Alexandria database"}, "values": {"filled_shells": {"Cs 5p": {"electrons_per_atom": 6.0, "centre_eV": -9.48, "lower_mark_eV": -9.5, "upper_mark_eV": -9.4}, "Tl 6s": {"electrons_per_atom": 1.9, "centre_eV": -5.34, "lower_mark_eV": -6.7, "upper_mark_eV": -2.8}, "Tl 6p": {"electrons_per_atom": 0.7, "centre_eV": null, "lower_mark_eV": null, "upper_mark_eV": -4.0}, "U 6d": {"electrons_per_atom": 1.7, "centre_eV": null, "lower_mark_eV": null, "upper_mark_eV": -4.2}, "U 5f": {"electrons_per_atom": 3.2, "centre_eV": -0.09, "lower_mark_eV": -2.3, "upper_mark_eV": 0.0}, "Cl 3p": {"electrons_per_atom": 5.5, "centre_eV": -4.12, "lower_mark_eV": -5.0, "upper_mark_eV": -3.5}}, "shares_within_0.3_eV_of_the_valence_band_top_percent": {"U 5f": 95, "Cl 3p": 4}, "shares_within_0.3_eV_of_the_conduction_band_bottom_percent": {"Tl 6p": 49, "U 6d": 18, "U 5f": 12, "Cl 3p": 2, "the rest": 18}, "shares_of_the_highest_filled_state_percent": {"U 5f": 95, "Cl 3p": 4}, "shares_of_the_lowest_empty_state_percent": {"Tl 6p": 54, "U 6d": 23, "U 5f": 1, "Cl 3p": 1, "the rest": 21}, "other_spins_edge_below_the_valence_band_top_eV": 2.58, "other_spins_edge_above_the_conduction_band_bottom_eV": 0.17, "top_and_bottom_have_opposite_spins": false}, "ground_state": {"method": "r²SCAN+U", "program": "dft", "energy_above_hull_meV_per_atom": 31, "magnetic_order": "ferromagnetic", "kind_of_order_is_decided_in_this_method": false}, "notes_on_the_results": {"notes": ["Part of Tl 6p lies far down, among the s bands, which pull its lower mark down to −16.2 eV, and can pull its centre too, which comes out at −6.89 eV, so neither is given as a value.", "Part of U 6d lies far down, among the s bands, which pull its lower mark down to −16.4 eV, and can pull its centre too, which comes out at −6.73 eV, so neither is given as a value.", "The highest energy at which Cs 5p holds most of the states is −9.39 eV, and the next band begins 2.50 eV above that.", "The remaining notes are on the crystal's structure and ground state.", "The magnetic order is undecided, since the lowest states are too close to rank with confidence. The spins lie 7.9 Å or more apart and hardly couple, so they would be paramagnetic at all but the lowest temperatures.", "The electrons with a U may settle in several states, and this is the lowest that a search found in this cell."]}, "run_times": {"this_property": ["r²SCAN+U single point with density of states (20 atoms, 36 k-points, 245-point k-mesh for the density of states, spin-polarised): 2.5 min on 16 vCPUs (Intel Xeon)."]}}